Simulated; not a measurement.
{"stack": "monoclinic HfO₂(010) between Mo(110) electrodes", "model": "The clean cell has 243 atoms and an area of 107 Å², with sides of 10.6 and 10.2 Å. It repeats the electrode and the oxide with no vacuum, so it's a shorted capacitor with two interfaces, whose outer planes of metal are 21.0 Å apart. The electrode is 5 atomic planes of bcc Mo(110). It's strained by +2.5% and −1.0% in the plane, to fit the oxide, which has r²SCAN's lattice. The oxide has its exact formula, with no further oxygen for the electrode. From interface 1 to 2, its planes of 8 cations have 8, 16, 16, 16, 16, 16, 16 and 8 O atoms before, between and after them. The learned potential PET-MAD annealed its faces from 2200 K, with springs that kept the electrode whole and the layers from mixing. r²SCAN took the lowest of 3 such stacks, tried 14 local disturbances on it (none of the last round lowered it by over 0.06 eV), and relaxed its atoms and period. It is one model, and a real interface has many structures.", "method": "Plane-wave PAW DFT, with waves that fade out about a cutoff of 510 eV and end at 561, a shifted 2×2×1 k-mesh and 0.2 eV of Gaussian smearing, extrapolated to none. The meta-GGA r²SCAN relaxed all the atoms. The screened hybrid HSE06, the meta-GGA LAK and the GGA PBEsol are single points on its structures. Each functional's last run had a search for lower electronic states, and a free spin unless a note says otherwise. A hybrid gives the oxide the widest gap of these, and is the least suited to the metal. The edges of monoclinic HfO₂ are its own crystal's, unstrained, over the whole zone and with r²SCAN's shift from spin–orbit coupling. The edges are lined up by the potential at the oxide's inner atoms, and followed along its slope to 2 Å from the metal's outer plane.", "known_errors": "Against 10 measured barriers for electrons, in stacks with stoichiometric interfaces, HSE06 was 1.34 eV off on average (42% of their size), mostly too low. That failed our check, as it did no better between like cases than predicting no change. Against 8 measured barriers for electrons, in stacks with oxidised interfaces, HSE06 was 0.80 eV off on average (25% of their size), mostly too low. That failed our check, as it did no better between like cases than predicting no change. A defect's shift of the barrier had the measured sign in 9 of 9 cases in HSE06, as a median over sites, though 7 of those medians were under 0.1 eV. No formation energy or size of a shift was checked.", "barriers_from_the_fermi_level_eV": {"interface 1": {"electrons": {"HSE06": 1.49, "LAK": 1.26, "r²SCAN": 1.12, "PBEsol": 0.87}, "holes": {"HSE06": 4.2, "LAK": 3.54, "r²SCAN": 3.47, "PBEsol": 3.1}}, "interface 2": {"electrons": {"HSE06": 1.5, "LAK": 1.28, "r²SCAN": 1.14, "PBEsol": 0.9}, "holes": {"HSE06": 4.18, "LAK": 3.53, "r²SCAN": 3.44, "PBEsol": 3.08}}}, "rise_of_an_electron's_energy_towards_interface_2_eV_per_nm": {"HSE06": {"monoclinic HfO₂(010)": 0.01}, "LAK": {"monoclinic HfO₂(010)": 0.01}, "r²SCAN": {"monoclinic HfO₂(010)": 0.01}, "PBEsol": {"monoclinic HfO₂(010)": 0.01}}, "bader_electrons_gained_by_the_electrode_per_nm2_of_interface": {"HSE06": -1.84, "LAK": -1.82, "r²SCAN": -1.88, "PBEsol": -1.91}, "states_at_the_fermi_level_per_eV_and_oxide_atom_by_distance_from_interface_1": {"HSE06": {"3 Å": 0.093, "5 Å": 0.004, "8 Å": 0.0, "11 Å": 0.0, "13 Å": 0.0, "16 Å": 0.005, "18 Å": 0.098}, "LAK": {"3 Å": 0.114, "5 Å": 0.007, "8 Å": 0.0, "11 Å": 0.0, "13 Å": 0.0, "16 Å": 0.006, "18 Å": 0.122}, "r²SCAN": {"3 Å": 0.125, "5 Å": 0.008, "8 Å": 0.0, "11 Å": 0.0, "13 Å": 0.0, "16 Å": 0.007, "18 Å": 0.13}, "PBEsol": {"3 Å": 0.149, "5 Å": 0.01, "8 Å": 0.0, "11 Å": 0.0, "13 Å": 0.0, "16 Å": 0.01, "18 Å": 0.152}}, "bonds_from_the_electrode_to_the_oxide_in_r²SCAN": {"interface 1": {"Mo–Hf": {"per_nm2": 5.6, "mean_angstrom": 3.26}, "Mo–O": {"per_nm2": 14.0, "mean_angstrom": 2.18}}, "interface 2": {"Mo–Hf": {"per_nm2": 3.7, "mean_angstrom": 3.32}, "Mo–O": {"per_nm2": 15.0, "mean_angstrom": 2.18}}}, "structure_in_r²SCAN": {"lattice_angstrom": [[10.59, 0.0, 0.0], [-1.682, 10.088, 0.0], [0.686, 0.274, 29.77]], "atoms_angstrom": ["Mo 6.50 2.22 -0.01", "Mo 6.68 5.01 0.16", "Mo 6.81 7.62 0.02", "Mo 3.66 1.61 -0.00", "Mo 3.90 4.21 -0.11", "Mo 4.31 7.02 -0.06", "Mo 4.36 9.71 -0.21", "Mo 1.03 1.01 -0.13", "Mo 1.24 3.60 0.03", "Mo 1.40 6.32 0.11", "Mo 1.69 8.90 0.07", "Mo -1.59 0.21 0.17", "Mo -1.45 2.90 0.06", "Mo -1.21 5.74 -0.15", "Mo -0.96 8.30 -0.07", "Mo 7.61 1.24 2.17", "Mo 7.91 3.96 2.18", "Mo 4.96 0.59 2.13", "Mo 5.16 3.27 2.15", "Mo 5.40 5.94 2.18", "Mo 5.70 8.65 2.17", "Mo 2.46 2.60 2.19", "Mo 2.73 5.30 2.15", "Mo 3.02 7.99 2.15", "Mo -0.20 1.92 2.24", "Mo -0.03 4.60 2.20", "Mo 0.25 7.27 2.20", "Mo 0.54 9.99 2.18", "Mo -2.43 6.68 2.21", "Mo -2.15 9.34 2.20", "Mo 6.41 2.27 4.37", "Mo 6.66 4.96 4.40", "Mo 6.93 7.64 4.38", "Mo 3.70 1.59 4.37", "Mo 3.95 4.28 4.37", "Mo 4.22 6.97 4.38", "Mo 4.47 9.66 4.39", "Mo 0.99 0.91 4.40", "Mo 1.24 3.61 4.39", "Mo 1.49 6.28 4.38", "Mo 1.76 8.98 4.36", "Mo -1.73 0.24 4.41", "Mo -1.48 2.93 4.41", "Mo -1.21 5.62 4.43", "Mo -0.95 8.32 4.43", "Mo 7.65 1.26 6.58", "Mo 7.90 3.95 6.63", "Mo 4.94 0.55 6.58", "Mo 5.19 3.28 6.59", "Mo 5.46 5.98 6.61", "Mo 5.69 8.65 6.64", "Mo 2.52 2.61 6.57", "Mo 2.71 5.29 6.57", "Mo 2.96 7.95 6.53", "Mo -0.24 1.91 6.63", "Mo 0.01 4.62 6.62", "Mo 0.28 7.32 6.61", "Mo 0.55 10.02 6.61", "Mo -2.47 6.63 6.69", "Mo -2.19 9.32 6.64", "Mo 6.36 2.25 8.68", "Mo 6.45 5.04 8.89", "Mo 7.02 7.63 8.92", "Mo 3.80 1.67 8.85", "Mo 3.92 4.34 8.80", "Mo 4.03 7.03 8.65", "Mo 4.54 9.71 8.78", "Mo 1.10 0.92 8.69", "Mo 1.38 3.55 8.75", "Mo 1.41 6.18 8.93", "Mo 1.78 8.97 8.70", "Mo -1.82 0.20 8.81", "Mo -1.43 2.86 8.74", "Mo -1.10 5.61 8.76", "Mo -0.95 8.32 8.81", "O 11.04 9.18 10.37", "O 3.48 8.56 10.27", "O 9.41 4.22 10.37", "O 6.81 3.49 10.37", "O 12.48 11.54 10.84", "O 7.36 11.57 10.53", "O 12.05 6.47 10.97", "O 6.72 6.27 10.68", "Hf 14.13 12.64 11.40", "Hf 8.93 12.74 11.30", "Hf 15.62 7.43 11.25", "Hf 10.28 7.41 11.39", "Hf 12.70 9.74 11.72", "Hf 7.45 9.91 11.78", "Hf 13.25 4.93 11.61", "Hf 7.91 4.76 11.72", "O 14.44 10.84 12.29", "O 9.17 10.93 12.27", "O 15.02 5.87 12.32", "O 9.65 5.85 12.44", "O 10.25 13.64 12.63", "O 4.92 13.57 12.86", "O 11.33 8.48 12.85", "O 6.03 8.54 12.67", "O 12.88 13.56 12.82", "O 7.59 13.49 12.86", "O 13.95 8.43 12.94", "O 8.67 8.48 12.78", "O 11.80 10.88 13.29", "O 6.45 10.93 13.23", "O 12.55 5.82 13.40", "O 7.15 5.89 13.28", "Hf 15.29 9.84 13.87", "Hf 10.03 9.87 13.87", "Hf 15.98 4.87 13.91", "Hf 10.74 4.86 13.90", "Hf 11.67 12.65 14.30", "Hf 6.35 12.67 14.33", "Hf 12.60 7.61 14.36", "Hf 7.29 7.62 14.31", "O 15.19 11.61 14.94", "O 9.90 11.64 14.88", "O 16.02 6.65 14.92", "O 10.74 6.61 14.96", "O 14.00 9.03 15.41", "O 8.70 9.02 15.33", "O 14.76 3.97 15.36", "O 9.47 3.98 15.36", "O 11.33 9.02 15.46", "O 6.06 9.01 15.40", "O 12.11 3.95 15.44", "O 6.80 3.98 15.46", "O 12.55 11.65 15.86", "O 7.26 11.64 15.84", "O 13.41 6.60 15.93", "O 8.11 6.59 15.85", "Hf 14.33 12.67 16.48", "Hf 9.03 12.67 16.46", "Hf 15.19 7.63 16.50", "Hf 9.89 7.63 16.49", "Hf 12.61 9.88 16.92", "Hf 7.31 9.89 16.90", "Hf 13.43 4.82 16.92", "Hf 8.13 4.83 16.92", "O 14.37 10.93 17.56", "O 9.09 10.91 17.51", "O 15.22 5.85 17.54", "O 9.90 5.87 17.55", "O 10.33 13.53 17.95", "O 5.03 13.53 17.96", "O 11.18 8.49 17.96", "O 5.88 8.50 17.94", "O 12.98 13.53 18.05", "O 7.68 13.53 18.02", "O 13.83 8.50 18.06", "O 8.52 8.49 18.02", "O 11.73 10.92 18.45", "O 6.43 10.91 18.43", "O 12.57 5.86 18.46", "O 7.26 5.87 18.44", "Hf 15.25 9.88 19.08", "Hf 9.95 9.89 19.06", "Hf 16.09 4.84 19.08", "Hf 10.79 4.84 19.07", "Hf 11.69 12.67 19.52", "Hf 6.40 12.67 19.50", "Hf 12.53 7.62 19.52", "Hf 7.23 7.62 19.50", "O 15.23 11.63 20.15", "O 9.93 11.64 20.12", "O 16.05 6.60 20.14", "O 10.76 6.60 20.13", "O 13.96 9.02 20.56", "O 8.66 9.01 20.52", "O 14.80 3.98 20.57", "O 9.50 3.98 20.52", "O 11.30 9.02 20.63", "O 6.01 9.01 20.64", "O 12.16 3.98 20.63", "O 6.86 3.97 20.63", "O 12.57 11.65 21.06", "O 7.29 11.63 21.01", "O 13.40 6.59 21.07", "O 8.11 6.59 21.03", "Hf 14.36 12.68 21.67", "Hf 9.06 12.69 21.65", "Hf 15.17 7.61 21.69", "Hf 9.87 7.63 21.66", "Hf 12.59 9.88 22.10", "Hf 7.29 9.88 22.08", "Hf 13.46 4.84 22.12", "Hf 8.15 4.84 22.10", "O 14.37 10.93 22.73", "O 9.09 10.90 22.68", "O 15.24 5.86 22.74", "O 9.93 5.86 22.69", "O 10.38 13.56 23.14", "O 5.08 13.53 23.13", "O 11.14 8.51 23.14", "O 5.84 8.49 23.17", "O 13.03 13.54 23.26", "O 7.71 13.51 23.14", "O 13.79 8.49 23.24", "O 8.49 8.47 23.17", "O 11.79 10.87 23.69", "O 6.42 10.88 23.61", "O 12.62 5.89 23.69", "O 7.30 5.87 23.68", "Hf 15.18 9.90 24.27", "Hf 9.89 9.90 24.24", "Hf 16.13 4.82 24.30", "Hf 10.81 4.87 24.23", "Hf 11.76 12.65 24.69", "Hf 6.49 12.64 24.66", "Hf 12.44 7.66 24.71", "Hf 7.19 7.66 24.69", "O 15.33 11.59 25.36", "O 9.99 11.69 25.17", "O 16.00 6.59 25.35", "O 10.68 6.64 25.25", "O 13.82 9.06 25.77", "O 8.53 9.07 25.64", "O 14.91 4.03 25.84", "O 9.53 4.00 25.57", "O 11.15 8.98 25.87", "O 5.88 8.99 25.89", "O 12.22 3.93 25.90", "O 6.94 3.89 25.79", "O 12.79 11.76 26.25", "O 7.57 11.58 26.09", "O 13.28 6.65 26.34", "O 8.00 6.68 26.31", "Hf 14.61 12.65 26.99", "Hf 9.26 12.65 26.89", "Hf 15.04 7.66 26.81", "Hf 9.74 7.69 26.87", "Hf 12.16 10.14 27.24", "Hf 7.00 10.06 27.22", "Hf 13.56 4.85 27.20", "Hf 8.30 4.83 27.16", "O 16.12 11.41 27.92", "O 7.67 13.35 27.93", "O 15.13 5.99 28.06", "O 10.05 5.83 27.63", "O 10.42 11.11 27.61", "O 4.97 14.19 28.29", "O 8.53 9.06 28.31", "O 3.28 10.43 28.39"]}, "run_times": ["relaxation with r²SCAN (243 atoms): 127 s on 16 vCPUs (AMD EPYC).", "single point with r²SCAN (243 atoms): 836 s on 32 vCPUs (AMD EPYC).", "single point with HSE06 (243 atoms): 222 s on one H200.", "single point with LAK (243 atoms): 887 s on 32 vCPUs (AMD EPYC).", "single point with PBEsol (243 atoms): 430 s on 32 vCPUs (AMD EPYC)."]}